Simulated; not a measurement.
{"formula": "YAu4Zn2Al", "space_group": "R-3m", "property": "Bader charges", "method": {"name": "r²SCAN, with Bader's analysis of the density", "program": "our DFT code", "known_error": "In our tests on over 100 crystals, our DFT code's and VASP's mean charges of an element differed by 0.01 e in the median, and by about 0.3 e at most, in perchlorates, where our DFT code's match a calculation with all the electrons."}, "notes": ["Sites are numbered by element in the order of the structure's list, and are given only where an element's atoms differ by 0.05 e or more.", "A Bader charge is not an oxidation state: in a salt it's usually smaller, and in an alloy it also counts how the atoms share the space.", "Our own script averages the atoms' charges, and gives any maximum of the density on a bond between two like atoms of a non-metal or metalloid to those atoms.", "Electrons between the atoms, as in an electride, count as an atom's unless the density has a maximum there.", "The values leave out spin–orbit coupling."], "values": {"mean_charges_e": {"Y": 1.85, "Au": -1.16, "Zn": 0.45, "Al": 1.91}, "charges_of_unlike_sites_e": {"Au1": -1.06, "Au2": -1.27}, "mean_basin_volumes_Å3": {"Y": 15.3, "Au": 24.1, "Zn": 13.2, "Al": 6.5}}, "structure": {"cell": {"a": 4.406, "c": 25.796}, "sites": [["Y", "3a", 0, 0, 0], ["Au", "6c", 0, 0, 0.1332], ["Au", "6c", 0, 0, 0.3967], ["Zn", "6c", 0, 0, 0.2468], ["Al", "3b", 0, 0, 0.5]], "relaxed_in": "r²SCAN", "starting_structure": "a calculated one from the Alexandria database"}, "ground_state": {"method": "r²SCAN", "program": "our DFT code", "energy_above_hull_meV_per_atom": 55, "magnetic_order": "none"}, "run_times": {"this_property": ["Our DFT code, r²SCAN single point with Bader charges (8 atoms, 722 k-points): 26 s on 4 vCPUs (AMD EPYC)."]}}